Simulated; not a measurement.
{"formula": "Y3Ag3TeS8", "space_group": "R-3m", "property": "Seebeck coefficient against doping and temperature", "of": {"carriers": "holes"}, "method": {"name": "Boltzmann equation at a constant relaxation time, on r²SCAN's bands with spin–orbit coupling", "program": "The DFT code and BoltzTraP2 26.3.1", "known_error": "In our only tests with gaps over 1 eV in r²SCAN, on three oxides and TiCoSb, whose gaps reach 2.2 eV, it fell short of all 14 measured coefficients, typically by a third."}, "notes": ["BoltzTraP2 interpolated the bands from 173 k-points that symmetry leaves distinct, and misses further points near the edges by about 2 meV.", "Each mass is that of one parabolic band with as many holes and the same conductivity or Seebeck coefficient.", "The values without an axis are for grains of all orientations side by side.", "While one sign of carrier conducts, the coefficient depends on how the relaxation time changes with energy, and not on its length. The second set of values has scattering in proportion to the density of states, which in doped crystals missed measurements by more, nearly always falling short, and sometimes had the wrong sign.", "Doping only moves the Fermi level in the static crystal's bands, which is crude at 10²¹ per cm³. Phonon drag and polarons are left out, and whether the crystal can be so doped or so heated isn't calculated.", "The remaining notes are on the crystal's structure and ground state.", "r²SCAN puts Cu's and Ag's filled d levels too high, so such a compound's gap is typically 0.6 to 1.1 eV too narrow, and can close."], "caution": "Some of these results are doubtful; see the notes after them.", "values": {"net_doping_per_cm3": [1e+18, 1e+19, 1e+20, 1e+21], "seebeck_coefficient_microvolt_per_K": {"300 K": [554, 358, 176, 60], "600 K": [664, 466, 274, 124], "900 K": [735, 537, 342, 170]}, "seebeck_coefficient_with_scattering_by_density_of_states_microvolt_per_K": {"300 K": [488, 292, 116, 0], "600 K": [584, 386, 195, 41], "900 K": [646, 448, 253, 82]}, "seebeck_coefficient_by_axis_microvolt_per_K": {"a": {"300 K": [555, 358, 176, 64], "600 K": [666, 469, 277, 128], "900 K": [738, 541, 346, 173]}, "c": {"300 K": [553, 357, 174, 53], "600 K": [658, 460, 268, 115], "900 K": [727, 529, 334, 162]}}, "conductivity_over_relaxation_time_1e18_per_ohm_m_s": {"300 K": [0.045, 0.45, 4.3, 30], "600 K": [0.036, 0.36, 3.5, 27], "900 K": [0.029, 0.29, 2.8, 24]}, "conductivity_over_relaxation_time_by_axis_1e18_per_ohm_m_s": {"a": {"300 K": [0.044, 0.44, 4.2, 30], "600 K": [0.036, 0.36, 3.5, 28], "900 K": [0.029, 0.29, 2.9, 25]}, "c": {"300 K": [0.046, 0.46, 4.3, 29], "600 K": [0.036, 0.36, 3.5, 26], "900 K": [0.028, 0.28, 2.7, 22]}}, "undoped_seebeck_coefficient_microvolt_per_K": {"900 K": -130}, "undoped_seebeck_coefficient_with_scattering_by_density_of_states_microvolt_per_K": {"900 K": -418}, "undoped_seebeck_coefficient_by_axis_microvolt_per_K": {"a": {"900 K": -223}, "c": {"900 K": 156}}, "undoped_conductivity_over_relaxation_time_1e18_per_ohm_m_s": {"900 K": 0.0007}, "undoped_conductivity_over_relaxation_time_by_axis_1e18_per_ohm_m_s": {"a": {"900 K": 0.00079}, "c": {"900 K": 0.00051}}, "undoped_carriers_of_each_sign_per_cm3": {"900 K": 1e+16}, "fermi_level_below_the_valence_band_top_eV": {"300 K": [-0.1, -0.04, 0.03, 0.17], "600 K": [-0.27, -0.15, -0.02, 0.15], "900 K": [-0.47, -0.29, -0.11, 0.11]}, "conductivity_mass_in_electron_masses": {"300 K": [0.63, 0.63, 0.66, 0.94], "600 K": [0.78, 0.78, 0.81, 1.0], "900 K": [0.98, 0.98, 1.0, 1.2]}, "seebeck_mass_in_electron_masses": {"300 K": [1.6, 1.6, 1.7, 2.0], "600 K": [1.9, 1.9, 1.9, 2.3], "900 K": [2.2, 2.2, 2.2, 2.4]}, "highest_power_factor_over_relaxation_time_1e10_W_per_m_K2_s": {"300 K": 14, "600 K": 42, "900 K": 69}, "doping_at_that_power_factor_per_cm3": {"300 K": 2e+20, "600 K": 1e+21, "900 K": 1e+21}, "seebeck_coefficient_at_that_power_factor_microvolt_per_K": {"300 K": 133, "600 K": 124, "900 K": 170}, "gap_of_these_bands_eV": 1.6}, "structure": {"cell": {"a": 7.95, "c": 18.737}, "sites": [["Ag", "9d", 0.5, 0, 0.5], ["Y", "9e", 0.5, 0, 0], ["Te", "3a", 0, 0, 0], ["S", "6c", 0, 0, 0.2542], ["S", "18h", 0.1614, 0.8386, 0.0786]], "relaxed_in": "r²SCAN", "starting_structure": "a calculated one from the Alexandria database"}, "ground_state": {"method": "r²SCAN", "program": "dft", "energy_above_hull_meV_per_atom": 51, "magnetic_order": "none"}, "notes_on_the_results": {"notes": ["The bands have a gap of 1.60 eV, against a gap of 1.65 eV without spin–orbit coupling.", "Within 0.3 eV of their top, the valence bands have maxima at the zone-boundary point k = (0.5, 0, 0.5) (3 valleys), at a point near k = (0.25, 0.25, 0) (6 valleys, 0.17 eV lower) and at the zone-boundary point k = (0, 0, 1.5) (one valley, shared by 2 bands, 0.23 eV lower). Here k is in the reciprocal axes of the conventional cell. Valleys with a barrier of under 15 meV between them count as one.", "The undoped values hang on the gap, and the coefficient above all on the assumption that electrons and holes have the same relaxation time. At 900 K they hold only for a perfect crystal, since a real one's defects can outnumber so few carriers. At 900 K the coefficient can be tens of μV/K off, since the sums count no state over 18 kT from the Fermi level. At 300 and 600 K the gap is too wide for the sums to give them.", "The highest power factor is sought among the dopings of 10¹⁷ to 10²¹ per cm³ that give the coefficient the carriers' own sign, and leave the Fermi level within 0.5 eV of the gap. At 600 and 900 K it is still rising at one of those limits."]}, "run_times": {"this_property": ["r²SCAN+SOC single point with band energies, 3 runs (15 atoms, 3×3×3 k-mesh): from 18 s (bands at 19 k-points) to 24 s (bands at 101 k-points) on 16 vCPUs, summing to 63 s.", "BoltzTraP2, band interpolation and Boltzmann transport (15 atoms, 13 bands, 173 irreducible k-points): 3 s on 4 vCPUs (Intel Xeon).", "BoltzTraP2, band interpolation and search for valleys (15 atoms, 13 bands, 173 irreducible k-points): 2 s on 4 vCPUs (Intel Xeon).", "Together these used 17 vCPU-minutes."]}}